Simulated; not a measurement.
{"property": "adsorption energy", "adsorbate": "SiH3(NSi2H6)", "adsorbate_name": "trisilylamine", "adsorbate_formula": "H9NSi3", "surface": "bare W(110)", "series": ["Adsorption of the monoaminosilanes on bare W(110), changing the amino group", "Adsorption of SiH3(NSi2H6) on the close-packed faces of bare metals, changing the metal", "Adsorption of SiH3(NSi2H6) on the metals, nitrides and oxides that meet in selective deposition, changing the surface"], "definition": "The energy of the slab with one adsorbate, less those of the relaxed clean slab and the free adsorbate, so that a negative one means binding. It has no zero-point, thermal or spin–orbit term.", "method": "Plane-wave PAW DFT, with a dipole correction and Gaussian smearing of 0.2 eV, extrapolated to none. r²SCAN+rVV10 relaxed the slabs at a cutoff of 570 eV with a Γ-centred 3×3 mesh. rev-vdW-DF2 and vdW-DF2 each relaxed the lowest structure and its references again, with no search of its own (so a looser form may be lower in it) and with the slab scaled to its own lattice, at 510 eV (570 for vdW-DF2). The free adsorbate is in a box, at Γ with 0.01 eV of smearing, relaxed from a conformer that the learned potential OrbMol chose. The DFT code's cutoffs are the middle of a smooth edge, and its single points have its search for lower electronic states. The slab's runs have no spin.", "slab": "The slab was cut from the bulk crystal, with 4 atomic layers. The lowest 2 are held at the bulk's places. Its cell has 64 W, and one adsorbate on one side, which is 0.88 per nm².", "search": "The learned potential PET-MAD with D3 and another learned potential proposed poses from 240 starts and 48 further moves. DFT took a few steps in 5 trials, and went on to relax 2. The search was for the whole molecule, and didn't look for its reactions, whose products may lie much lower. Starts were put in contact, so a barrier may lie between the gas and a structure here.", "known_errors": "Against 16 measured energies of NH₃ and small organic molecules on Cu, Ag, Au and Pt, r²SCAN+rVV10 failed our check. It missed them by 0.22 eV on average (31% of their mean), always binding too strongly, and changes between like cases by 0.22 eV (42%). The other methods' errors in the energies were 11% in rev-vdW-DF2, 34% in vdW-DF2 and 55% in RPBE (4 cases). None of those adsorbates had Si. Against the RPA on its own structures, on Cu, Ru, Mo and TiN, r²SCAN+rVV10 bound molecules more strongly by 0.42 eV on average (44%, in 38 cases), and atoms and radicals by 0.45 eV (12%, in 17). rev-vdW-DF2 did so by 21% and 13%. In 70 random cases, two searches that were at least as thorough as this one differed by over 0.05 eV in five (by up to 1.2 eV, or about 50%), and in a sixth only one of them found a minimum with the molecule whole. So a lower structure is missed in a few per cent or more. In 25 cases, 1.3 to 2 times the area moved the energy by 0.02 eV on average (1%), and 0.19 at most. On ten metallic faces two more held layers moved CO's and O's energies by 0.06 eV on average (2%), and by 0.13 at most.", "doubts": ["Some of these results are doubtful; see the notes after them."], "adsorption_energy_eV": {"r²SCAN+rVV10": -6.92, "rev-vdW-DF2": null, "vdW-DF2": -2.76}, "why_null": {"rev-vdW-DF2": "It didn't keep this form in that functional. It is split into H8NSi3 (bonded to the surface's W) and H (bonded to the surface's W). Within the adsorbate 1 Si–H bond opened."}, "agreement": "The 2 functionals agree on the sign. They span 4.16 eV, or 60% of r²SCAN+rVV10's value.", "lower_product_from_another_start": {"about": "So in r²SCAN+rVV10 the whole adsorbate is at best metastable. The barrier to this wasn't calculated and may be high, and other products may lie lower.", "binding": "It is split into H8NSi3 (bonded to the surface's W) and H (bonded to the surface's W). Within the adsorbate 1 Si–H bond opened.", "energy_from_the_same_zero_eV": {"r²SCAN+rVV10": -7.31, "rev-vdW-DF2": -6.43, "vdW-DF2": -3.18}}, "in_r²SCAN+rVV10": {"geometry": {"about": "A bond here is a distance within 0.4 Å of the sum of two covalent radii, or 0.3 Å with H.", "binding": "3 of its Si are each bonded to 2 W of the surface; 6 of its H are each bonded to 1 W of the surface; its N is bonded to 1 W of the surface.", "bonds_to_the_surface": {"adsorbate Si (which had bonds to 3 H and 1 N) to surface W": {"ang": [2.52, 2.52, 2.57, 2.57, 2.66, 2.66], "bond_index_ICOBI": [0.42, 0.42, 0.37, 0.37, 0.33, 0.33]}, "adsorbate H (which had bonds to 1 Si) to surface W": {"ang": [1.82, 1.82, 1.82, 1.82, 1.85, 1.85], "bond_index_ICOBI": [0.32, 0.32, 0.33, 0.33, 0.3, 0.3]}, "adsorbate N (which had bonds to 3 Si) to surface W": {"ang": [2.26], "bond_index_ICOBI": [0.41]}}, "height_of_its_lowest_Si_over_the_outermost_W_ang": 2.01, "its_most_changed_bonds_free_and_adsorbed_ang": {"Si–H": [[1.484, 1.769], [1.484, 1.769], [1.484, 1.707], [1.485, 1.707]], "Si–N": [[1.733, 1.827], [1.733, 1.825], [1.733, 1.825]]}, "angles_free_and_adsorbed_deg": {"at its bonded N": [[120.0, 120.0, 120.0], [117.6, 117.7, 122.4]]}, "largest_move_in_the_slab_but_for_H_ang": {"W": 0.09}, "shortest_distance_to_its_periodic_images_ang": 5.48}, "parts_of_the_energy_eV": {"straining_the_slab": 0.3, "straining_the_adsorbate": 5.03, "between_its_periodic_images_without_the_slab": 0.0, "joining_the_two_in_those_shapes": -12.25}, "rVV10's_term_within_the_whole_eV": -0.83, "bader_charges_e": {"net_on_the_adsorbate's_atoms": -1.58, "at_its_closest_bonds_before_and_after": {"adsorbate H (which had bonds to 1 Si)": [-0.7, -0.59], "adsorbate Si (which had bonds to 3 H and 1 N)": [2.91, 2.04], "adsorbate N (which had bonds to 3 Si)": [-2.41, -2.27], "surface W": [-0.06, 0.17]}}, "dipole_of_the_free_adsorbate_debye": 0.01, "work_function_clean_and_covered_eV": [4.99, 4.63], "d_band_centre_of_the_clean_site_from_the_fermi_level_eV": {"W": 0.0}, "structure": {"about": "In Å, from the slab's nearest atom, with z along the outward normal.", "cell_ang": [[10.951, 0.0, 0.0], [-3.65, 10.325, 0.0], [0.0, 0.0, 28.0]], "adsorbate": ["Si -0.70 4.39 2.04", "H -2.32 5.05 1.75", "H 0.94 4.80 1.84", "H -0.70 4.91 3.43", "Si 0.56 1.53 1.98", "N -0.92 2.58 2.19", "Si -2.55 1.78 2.04", "H 1.77 2.72 1.81", "H 1.07 1.18 3.33", "H -0.15 0.00 1.81", "H -3.71 3.08 1.75", "H -2.39 0.09 1.84", "H -3.04 1.60 3.43"], "nearest_atoms_of_the_slab": ["W 0.00 0.00 0.00", "W 1.82 2.58 0.00", "W -1.91 5.20 -0.02", "W -3.72 2.64 -0.02", "W 0.85 5.17 0.03", "W -2.77 0.05 0.03", "W -0.94 2.60 -0.08", "W -4.63 5.21 -0.03", "W 3.60 5.18 -0.05", "W -1.86 -2.55 -0.05", "W -2.78 7.77 -0.05", "W -6.43 2.60 -0.05", "W 2.73 0.00 -0.05", "W -0.04 7.77 -0.06", "W -5.52 0.03 -0.06"]}}, "as_the_other_functionals_relaxed_it": {"vdW-DF2": {"lattice_longer_by_percent": 2.7, "bond_from_its_Si_to_W_ang": 2.59}}, "orbital_levels_from_the_vacuum_eV": {"about": "An empty level within 1.2 eV of the vacuum is left out.", "r²SCAN+rVV10": {"free_adsorbate": {"highest_filled": -6.68}}}, "notes_on_the_results": {"doubts": ["It counts as whole, but has 2 Si–H bonds stretched by over 18%, and so has gone part of the way to a reaction."]}, "runs_below": "They are those on the slab with its adsorbate, and any that ran out of memory. The references' had like inputs, and are left out with their warnings. The first steps were stopped after six on purpose, which the DFT code can call a failure.", "run_times": ["relaxations with a learned potential, and not DFT (77 atoms): 37 s on one shared H100.", "search for poses with the learned potential PET-MAD-S 1.6.0 and D3 (77 atoms): 926 s on 16 vCPUs (AMD EPYC).", "r²SCAN+rVV10 first steps from several poses in the DFT code, 2 runs (77 atoms): 745 to 1,834 s each on 8 vCPUs (AMD EPYC).", "r²SCAN+rVV10 relaxation (77 atoms): 957 s on 8 vCPUs (AMD EPYC).", "run in the DFT code that needed more memory, 2 runs: 329 to 667 s each on 8 vCPUs (AMD EPYC).", "r²SCAN+rVV10 single point (77 atoms): 570 s on 16 vCPUs (AMD EPYC).", "r²SCAN+rVV10 single point (77 atoms): 496 s on 8 vCPUs (AMD EPYC).", "rev-vdW-DF2 relaxation, 2 runs (77 atoms): 297 to 347 s each on 8 vCPUs (AMD EPYC, Intel Xeon).", "rev-vdW-DF2 single point, 2 runs (77 atoms): 97 to 170 s each on 8 vCPUs (Intel Xeon).", "vdW-DF2 relaxation, 2 runs (77 atoms): 440 to 636 s each on 8 vCPUs (Intel Xeon).", "vdW-DF2 single point, 2 runs (77 atoms): 97 to 168 s each on 16 vCPUs (AMD EPYC, Intel Xeon)."]}